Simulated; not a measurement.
{"formula": "V2O5", "space_group": "Pnma", "property": "point defect", "of": {"defect": "interstitial Li"}, "method": {"name": "HSE06 supercell at one k-point, with the atoms held where r²SCAN+rVV10 left them after a search in PBEsol, and corrected for its size", "program": "VASP 6.6.1, with our DFT code for the band gap and the permittivities, and pydefect 0.10.1 for the correction", "known_error": "This sort of defect wasn't checked systematically, but donors' levels deeper than 0.1 eV were 0.3 eV from measured ones on average, and anion vacancies' 0.5 eV."}, "notes": ["Charges from +1 to −1 were calculated, in a supercell of 84 atoms whose images lie 9.8 Å apart. There, at one mean-value k-point, away from Γ, VASP relaxed seven defect structures with PBEsol, and then, with r²SCAN+rVV10, the best at each charge that the defect held. A relaxation stops, often at its first step in the second functional, once it is predicted to gain under 4 meV more in the first or 8 meV in the second, and that gain is counted. One that runs out of steps may have up to 50 meV left. The size correction (after Kumagai and Oba) uses a static permittivity of 7 to 21 by axis.", "Only its likeliest places were calculated, so a lower one may have been missed. Only the nearest neighbours are listed, so longer bonds may be left out.", "In such a compound of V, HSE06's gap may be too wide as well as too narrow, and the levels' depths err with it.", "The remaining notes are on the crystal's structure and ground state.", "In our tests on thirteen oxides of pentavalent V, the gap in r²SCAN was from 13% narrower than the measured one to 30% wider, and more often wider."], "caution": "Some of these results are doubtful; see the notes after them.", "structure": {"cell": {"a": 9.897, "b": 3.555, "c": 9.849}, "sites": [["V", "4c", 0.0703, 0.25, 0.1064], ["V", "4c", 0.374, 0.25, 0.0168], ["O", "4c", 0.0711, 0.25, 0.5372], ["O", "4c", 0.2441, 0.25, 0.1437], ["O", "4c", 0.2882, 0.25, 0.8826], ["O", "4c", 0.4359, 0.25, 0.544], ["O", "4c", 0.4955, 0.25, 0.2523]], "relaxed_in": "r²SCAN+rVV10", "starting_structure": "a calculated one from the Materials Project"}, "values": {"host_band_gap_eV": 3.56, "stable_charges": [1, 0], "further_charges_may_be_stable": true, "transition_levels": [{"charges": "+1/0", "above_valence_band_eV": 2.98, "below_conduction_band_eV": 0.58}]}, "ground_state": {"method": "r²SCAN+rVV10", "program": "our DFT code", "energy_above_hull_meV_per_atom": 26, "magnetic_order": "none"}, "notes_on_the_results": {"notes": ["VASP then ran HSE06 on two of the defect's structures and on the perfect cell, with the atoms held. Those are the states that were stable in r²SCAN or might become so, and the hybrid hasn't tested any other charge. The valence-band top is the perfect cell's highest level, moved by r²SCAN's step from its k-point to the true top, and the gap of 3.6 eV is HSE06's by our DFT code.", "As the Fermi level rises through the gap, the defect's charge goes from +1 to 0. (+1/0) lies 2.98 eV above the valence-band top and 0.58 eV below the conduction-band bottom. No negative state was found to be stable in the gap (but no starting structure put a second electron into the first one's distortion).", "Counting from the valence-band top, the study from r²SCAN+rVV10's energies, in the same gap, has (+1/0) at 3.07 eV. That study's energy at a charge of 0 isn't plain r²SCAN's, whose self-interaction tends to spread a carrier. The trapped electron's energy is taken from its orbital, as calculated in the same structure without that carrier.", "At a charge of +1, it has 6 O at 1.92 to 2.19 Å. At a charge of 0, with one unpaired electron and 70% of the atoms' spin on two V, it has 6 O at 1.93 to 2.21 Å.", "At a charge of 0, HSE06 leaves a force of 1.4 eV/Å, net of any in the perfect cell, on an atom, so that state might gain up to some tenths of an eV by relaxing. With self-interaction taken out, the study in r²SCAN traps an electron 0.49 eV from the conduction-band bottom, at a charge of 0. Methods can differ by half an eV or more on such a carrier, even on one structure.", "The remaining notes are on the crystal's structure and ground state.", "The crystal lies 26 meV per atom above another structure of this formula, one from our own calculations in space group P4/n."]}, "run_times": {"this_property": ["Our DFT code, r²SCAN single point (28 atoms, 32 k-points): 16 s on 4 vCPUs (AMD EPYC).", "Our DFT code, r²SCAN single point (28 atoms, 108 k-points): 9 s on 16 vCPUs (AMD EPYC).", "Our DFT code, r²SCAN single point with band energies, 3 runs (28 atoms, 32 k-points): from 8 s (bands at 30 k-points) to 13 s (bands at 67 k-points) on 16 vCPUs (AMD EPYC), summing to 29 s.", "Our DFT code, r²SCAN single point with band energies (28 atoms, 72 k-points, bands at 4 k-points): 19 s on 4 vCPUs (AMD EPYC).", "Our DFT code, HSE06 single point with band energies (28 atoms, 32 k-points, bands at 2 k-points): 3.0 min on 16 vCPUs (AMD EPYC).", "Our DFT code, r²SCAN DFPT Γ-point phonons, permittivity and Born charges with their ground state (28 atoms, 40 k-points, further k-points of its own for the field's response): 83 s on 16 vCPUs (AMD EPYC).", "pydefect, finite-size charge corrections, 18 runs: 2 to 5 s each on 4 vCPUs, summing to 45 s.", "Its runs, timed or not, include those on the perfect crystal, and the semilocal search for the defect's structures."]}}